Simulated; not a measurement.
{"material": "amorphous Ti₀.₇Zr₀.₃O₂ on GaN", "family": "amorphous insulators on GaN and silicon carbide", "design": {"channel": "GaN", "host": "Ti", "guest": "Zr", "share": 0.3, "nitrogen": 0}, "what": "one periodic stack of amorphous Ti₀.₇Zr₀.₃O₂ and GaN(0001), with two interfaces", "formula": "Ga120Ti25Zr11H18N120O81", "method": "Quenched from the melt with the learned potential PET-MAD, and partly relaxed in r²SCAN with the channel's inner planes held. The barriers use this stack's line-up, HSE06 edges for the channel, and dielectric-dependent PBE0 edges for the vibrating glass. The channel is two mirrored halves, whose backs are capped with hydrogen and face each other across a gap.", "check_against_measurements": {"summary": "Barriers for holes were compared with 18 photoemission values from three groups, mostly of simple oxides on GaN. A change of insulator within one group's values was 0.63 eV off, against 1.03 eV for predicting no change, but among the metal oxides alone it was hardly better than predicting no change. Barriers for electrons failed the same check (1.6 eV off, no better than no change), and oxynitrides, the interface's own dipole and the other properties are unchecked.", "properties": {"barrier for holes": {"bar": "missed, with an error in a change of 0.63 eV, where 0.5 was allowed and predicting no change gives 1.03", "least_change_taken_as_resolved": "0.65 eV"}}, "failed": {"barrier for electrons": "an error in a change of 1.63 eV, against a bar of 0.50 and 1.60 for predicting no change"}}, "known_limit": "Against 12 measured cases on GaN and SiC, ten of this method's conduction edges were within about 0.8 eV, as often high as low. MgO's was about 3 eV too low, and that of an oxide of Al and Ti 1.5 eV too high. So a change in the barrier for electrons between insulators was no better than predicting none.", "caveats": ["By our own rule, a cell is partly crystallised if its cations' strongest Bragg peak is over half a perfect crystal's. Glassy ones have 0.15 to 0.4 of it, and some lie between.", "The hybrid's gaps of these glasses can miss those of real films by about 2 eV either way. Silica's is 9.9 eV against a measured 8.9 (Afanas'ev and Stesmans, 2000), and MgO's barriers on GaN are 2.3 eV for holes and 0.1 for electrons, against a measured 1.2 and 2.8 (Supardan and colleagues, 2019)."], "against_photoemission": "This very pair wasn't compared. In the check's TiO₂ on GaN, the insulator's conduction edge over the channel's valence edge is 0.53 eV above one group's measured value, and the barrier for holes is 0.34 eV above one group's measured value. This design may miss by another amount.", "quench_ps": 13.8, "partly_crystallised": false, "strongest_bragg_peak_of_the_cations": 0.454, "barriers_ev": {"electrons": 0.792, "holes": 0.665}, "r2scan_gap_at_one_k_point_ev": 2.391, "largest_force_left_ev_angstrom": 0.043, "structure_from_learned_potential": {"lattice_angstrom": [[9.567, 5.524, 0.0], [-9.567, 5.524, 0.0], [0.0, 0.0, 45.861]], "sites_fractional": [["Ga", 0.9982, 0.4969, 0.6092], ["Ga", 0.1634, 0.8282, 0.61], ["Ga", 0.9935, 0.995, 0.6116], ["Ga", 0.1623, 0.3312, 0.6115], ["Ga", 0.3316, 0.6624, 0.6073], ["Ga", 0.3294, 0.1599, 0.6122], ["Ga", 0.4955, 0.4946, 0.6106], ["Ga", 0.6659, 0.8343, 0.6136], ["Ga", 0.497, 0.9944, 0.6135], ["Ga", 0.6604, 0.3279, 0.6129], ["Ga", 0.8261, 0.656, 0.6144], ["Ga", 0.8321, 0.1659, 0.6114], ["N", 0.165, 0.6647, 0.5959], ["N", 0.3317, 0.9944, 0.5976], ["N", 0.1629, 0.1622, 0.5987], ["N", 0.33, 0.4952, 0.5962], ["N", 0.5002, 0.8319, 0.5977], ["N", 0.495, 0.3271, 0.5977], ["N", 0.6643, 0.6658, 0.5994], ["N", 0.8304, 0.9979, 0.5978], ["N", 0.6624, 0.1622, 0.5988], ["N", 0.8277, 0.4931, 0.5979], ["N", 0.9929, 0.8259, 0.5989], ["N", 0.9971, 0.3297, 0.5965], ["Ga", 0.1663, 0.6666, 0.554], ["Ga", 0.3339, 0.9995, 0.5552], ["Ga", 0.1665, 0.1662, 0.5556], ["Ga", 0.3329, 0.4987, 0.5543], ["Ga", 0.5013, 0.8345, 0.5552], ["Ga", 0.4995, 0.3322, 0.5553], ["Ga", 0.6669, 0.6673, 0.5561], ["Ga", 0.8328, 0.9997, 0.5553], ["Ga", 0.666, 0.1662, 0.5558], ["Ga", 0.8319, 0.4991, 0.5554], ["Ga", 0.9983, 0.8319, 0.5557], ["Ga", 0.9998, 0.3326, 0.5546], ["N", 0.0, 0.5, 0.5412], ["N", 0.1667, 0.8333, 0.5412], ["N", 0.0, 0.0, 0.5412], ["N", 0.1667, 0.3333, 0.5412], ["N", 0.3333, 0.6667, 0.5412], ["N", 0.3333, 0.1667, 0.5412], ["N", 0.5, 0.5, 0.5412], ["N", 0.6667, 0.8333, 0.5412], ["N", 0.5, 0.0, 0.5412], ["N", 0.6667, 0.3333, 0.5412], ["N", 0.8333, 0.6667, 0.5412], ["N", 0.8333, 0.1667, 0.5412], ["Ga", 0.0, 0.5, 0.4985], ["Ga", 0.1667, 0.8333, 0.4985], ["Ga", 0.0, 0.0, 0.4985], ["Ga", 0.1667, 0.3333, 0.4985], ["Ga", 0.3333, 0.6667, 0.4985], ["Ga", 0.3333, 0.1667, 0.4985], ["Ga", 0.5, 0.5, 0.4985], ["Ga", 0.6667, 0.8333, 0.4985], ["Ga", 0.5, 0.0, 0.4985], ["Ga", 0.6667, 0.3333, 0.4985], ["Ga", 0.8333, 0.6667, 0.4985], ["Ga", 0.8333, 0.1667, 0.4985], ["N", 0.1667, 0.6667, 0.4846], ["N", 0.3333, 1.0, 0.4846], ["N", 0.1667, 0.1667, 0.4846], ["N", 0.3333, 0.5, 0.4846], ["N", 0.5, 0.8333, 0.4846], ["N", 0.5, 0.3333, 0.4846], ["N", 0.6667, 0.6667, 0.4846], ["N", 0.8333, 1.0, 0.4846], ["N", 0.6667, 0.1667, 0.4846], ["N", 0.8333, 0.5, 0.4846], ["N", 0.0, 0.8333, 0.4846], ["N", 1.0, 0.3333, 0.4846], ["Ga", 0.1667, 0.6667, 0.4419], ["Ga", 0.3333, 1.0, 0.4419], ["Ga", 0.1667, 0.1667, 0.4419], ["Ga", 0.3333, 0.5, 0.4419], ["Ga", 0.5, 0.8333, 0.4419], ["Ga", 0.5, 0.3333, 0.4419], ["Ga", 0.6667, 0.6667, 0.4419], ["Ga", 0.8333, 1.0, 0.4419], ["Ga", 0.6667, 0.1667, 0.4419], ["Ga", 0.8333, 0.5, 0.4419], ["Ga", 0.0, 0.8333, 0.4419], ["Ga", 1.0, 0.3333, 0.4419], ["N", 0.0, 0.5, 0.4279], ["N", 0.1667, 0.8333, 0.4279], ["N", 0.0, 0.0, 0.4279], ["N", 0.1667, 0.3333, 0.4279], ["N", 0.3333, 0.6667, 0.4279], ["N", 0.3333, 0.1667, 0.4279], ["N", 0.5, 0.5, 0.4279], ["N", 0.6667, 0.8333, 0.4279], ["N", 0.5, 0.0, 0.4279], ["N", 0.6667, 0.3333, 0.4279], ["N", 0.8333, 0.6667, 0.4279], ["N", 0.8333, 0.1667, 0.4279], ["Ga", 0.0, 0.5, 0.3853], ["Ga", 0.1667, 0.8333, 0.3853], ["Ga", 0.0, 0.0, 0.3853], ["Ga", 0.1667, 0.3333, 0.3853], ["Ga", 0.3333, 0.6667, 0.3853], ["Ga", 0.3333, 0.1667, 0.3853], ["Ga", 0.5, 0.5, 0.3853], ["Ga", 0.6667, 0.8333, 0.3853], ["Ga", 0.5, 0.0, 0.3853], ["Ga", 0.6667, 0.3333, 0.3853], ["Ga", 0.8333, 0.6667, 0.3853], ["Ga", 0.8333, 0.1667, 0.3853], ["N", 0.1667, 0.6667, 0.3713], ["N", 0.3333, 1.0, 0.3713], ["N", 0.1667, 0.1667, 0.3713], ["N", 0.3333, 0.5, 0.3713], ["N", 0.5, 0.8333, 0.3713], ["N", 0.5, 0.3333, 0.3713], ["N", 0.6667, 0.6667, 0.3713], ["N", 0.8333, 1.0, 0.3713], ["N", 0.6667, 0.1667, 0.3713], ["N", 0.8333, 0.5, 0.3713], ["N", 0.0, 0.8333, 0.3713], ["N", 1.0, 0.3333, 0.3713], ["H", 0.3333, 1.0, 0.3491], ["H", 0.1667, 0.1667, 0.3491], ["H", 0.3333, 0.5, 0.3491], ["H", 0.5, 0.8333, 0.3491], ["H", 0.6667, 0.6667, 0.3491], ["H", 0.6667, 0.1667, 0.3491], ["H", 0.8333, 0.5, 0.3491], ["H", 0.0, 0.8333, 0.3491], ["H", 1.0, 0.3333, 0.3491], ["Ga", 0.0009, 0.5045, 0.0019], ["Ga", 0.1669, 0.8378, 0.9998], ["Ga", 0.9981, 0.0061, 0.9988], ["Ga", 0.1657, 0.3357, 0.0009], ["Ga", 0.3346, 0.6706, 0.0027], ["Ga", 0.328, 0.1697, 0.997], ["Ga", 0.4993, 0.5036, 0.9998], ["Ga", 0.6691, 0.8369, 0.0025], ["Ga", 0.4987, 0.0022, 0.0009], ["Ga", 0.6663, 0.3356, 0.001], ["Ga", 0.8345, 0.6704, 0.0004], ["Ga", 0.8317, 0.1682, 0.9988], ["N", 0.169, 0.6731, 0.0154], ["N", 0.3333, 0.0062, 0.013], ["N", 0.1652, 0.1681, 0.014], ["N", 0.334, 0.5032, 0.0142], ["N", 0.5013, 0.8373, 0.015], ["N", 0.4964, 0.3335, 0.0129], ["N", 0.6664, 0.6689, 0.0145], ["N", 0.8334, 0.0046, 0.0146], ["N", 0.6661, 0.1692, 0.0138], ["N", 0.8322, 0.5021, 0.0146], ["N", 0.0002, 0.8389, 0.0129], ["N", 0.9975, 0.3343, 0.0136], ["Ga", 0.1671, 0.668, 0.0573], ["Ga", 0.3332, 0.0014, 0.056], ["Ga", 0.1668, 0.1663, 0.0563], ["Ga", 0.3337, 0.5001, 0.0568], ["Ga", 0.5004, 0.8341, 0.0573], ["Ga", 0.4987, 0.3325, 0.056], ["Ga", 0.6666, 0.6665, 0.0569], ["Ga", 0.8342, 0.0013, 0.0568], ["Ga", 0.6672, 0.167, 0.0565], ["Ga", 0.8331, 0.5003, 0.0569], ["Ga", 0.0002, 0.8345, 0.0561], ["Ga", 0.9995, 0.3328, 0.0564], ["N", 0.0, 0.5, 0.0706], ["N", 0.1667, 0.8333, 0.0706], ["N", 0.0, 0.0, 0.0706], ["N", 0.1667, 0.3333, 0.0706], ["N", 0.3333, 0.6667, 0.0706], ["N", 0.3333, 0.1667, 0.0706], ["N", 0.5, 0.5, 0.0706], ["N", 0.6667, 0.8333, 0.0706], ["N", 0.5, 0.0, 0.0706], ["N", 0.6667, 0.3333, 0.0706], ["N", 0.8333, 0.6667, 0.0706], ["N", 0.8333, 0.1667, 0.0706], ["Ga", 0.0, 0.5, 0.1133], ["Ga", 0.1667, 0.8333, 0.1133], ["Ga", 0.0, 0.0, 0.1133], ["Ga", 0.1667, 0.3333, 0.1133], ["Ga", 0.3333, 0.6667, 0.1133], ["Ga", 0.3333, 0.1667, 0.1133], ["Ga", 0.5, 0.5, 0.1133], ["Ga", 0.6667, 0.8333, 0.1133], ["Ga", 0.5, 0.0, 0.1133], ["Ga", 0.6667, 0.3333, 0.1133], ["Ga", 0.8333, 0.6667, 0.1133], ["Ga", 0.8333, 0.1667, 0.1133], ["N", 0.1667, 0.6667, 0.1272], ["N", 0.3333, 1.0, 0.1272], ["N", 0.1667, 0.1667, 0.1272], ["N", 0.3333, 0.5, 0.1272], ["N", 0.5, 0.8333, 0.1272], ["N", 0.5, 0.3333, 0.1272], ["N", 0.6667, 0.6667, 0.1272], ["N", 0.8333, 1.0, 0.1272], ["N", 0.6667, 0.1667, 0.1272], ["N", 0.8333, 0.5, 0.1272], ["N", 0.0, 0.8333, 0.1272], ["N", 1.0, 0.3333, 0.1272], ["Ga", 0.1667, 0.6667, 0.1699], ["Ga", 0.3333, 1.0, 0.1699], ["Ga", 0.1667, 0.1667, 0.1699], ["Ga", 0.3333, 0.5, 0.1699], ["Ga", 0.5, 0.8333, 0.1699], ["Ga", 0.5, 0.3333, 0.1699], ["Ga", 0.6667, 0.6667, 0.1699], ["Ga", 0.8333, 1.0, 0.1699], ["Ga", 0.6667, 0.1667, 0.1699], ["Ga", 0.8333, 0.5, 0.1699], ["Ga", 0.0, 0.8333, 0.1699], ["Ga", 1.0, 0.3333, 0.1699], ["N", 0.0, 0.5, 0.1839], ["N", 0.1667, 0.8333, 0.1839], ["N", 0.0, 0.0, 0.1839], ["N", 0.1667, 0.3333, 0.1839], ["N", 0.3333, 0.6667, 0.1839], ["N", 0.3333, 0.1667, 0.1839], ["N", 0.5, 0.5, 0.1839], ["N", 0.6667, 0.8333, 0.1839], ["N", 0.5, 0.0, 0.1839], ["N", 0.6667, 0.3333, 0.1839], ["N", 0.8333, 0.6667, 0.1839], ["N", 0.8333, 0.1667, 0.1839], ["Ga", 0.0, 0.5, 0.2265], ["Ga", 0.1667, 0.8333, 0.2265], ["Ga", 0.0, 0.0, 0.2265], ["Ga", 0.1667, 0.3333, 0.2265], ["Ga", 0.3333, 0.6667, 0.2265], ["Ga", 0.3333, 0.1667, 0.2265], ["Ga", 0.5, 0.5, 0.2265], ["Ga", 0.6667, 0.8333, 0.2265], ["Ga", 0.5, 0.0, 0.2265], ["Ga", 0.6667, 0.3333, 0.2265], ["Ga", 0.8333, 0.6667, 0.2265], ["Ga", 0.8333, 0.1667, 0.2265], ["N", 0.1667, 0.6667, 0.2405], ["N", 0.3333, 1.0, 0.2405], ["N", 0.1667, 0.1667, 0.2405], ["N", 0.3333, 0.5, 0.2405], ["N", 0.5, 0.8333, 0.2405], ["N", 0.5, 0.3333, 0.2405], ["N", 0.6667, 0.6667, 0.2405], ["N", 0.8333, 1.0, 0.2405], ["N", 0.6667, 0.1667, 0.2405], ["N", 0.8333, 0.5, 0.2405], ["N", 0.0, 0.8333, 0.2405], ["N", 1.0, 0.3333, 0.2405], ["H", 0.3333, 1.0, 0.2627], ["H", 0.1667, 0.1667, 0.2627], ["H", 0.3333, 0.5, 0.2627], ["H", 0.5, 0.8333, 0.2627], ["H", 0.6667, 0.6667, 0.2627], ["H", 0.6667, 0.1667, 0.2627], ["H", 0.8333, 0.5, 0.2627], ["H", 0.0, 0.8333, 0.2627], ["H", 1.0, 0.3333, 0.2627], ["O", 0.3487, 0.6976, 0.9614], ["Zr", 0.1341, 0.9625, 0.676], ["Zr", 0.0915, 0.5308, 0.826], ["O", 0.6254, 0.9052, 0.7074], ["Ti", 0.7198, 0.4743, 0.6817], ["O", 0.4928, 0.983, 0.6544], ["O", 0.0164, 0.768, 0.8942], ["O", 0.8075, 0.1594, 0.9584], ["O", 0.1665, 0.952, 0.7746], ["O", 0.4108, 0.462, 0.813], ["O", 0.3114, 0.1099, 0.6513], ["Ti", 0.606, 0.0082, 0.741], ["O", 0.9926, 0.535, 0.865], ["O", 0.5865, 0.8014, 0.8281], ["Zr", 0.6163, 0.8455, 0.8751], ["Ti", 0.6725, 0.5081, 0.9446], ["Ti", 0.9312, 0.5499, 0.7717], ["O", 0.8439, 0.4117, 0.6905], ["O", 0.5195, 0.6222, 0.8665], ["Zr", 0.2798, 0.999, 0.9242], ["O", 0.9676, 0.0419, 0.7571], ["O", 0.5052, 0.9966, 0.9599], ["O", 0.1498, 0.8049, 0.6512], ["O", 0.0775, 0.125, 0.8542], ["O", 0.1122, 0.5517, 0.9105], ["Ti", 0.4967, 0.8271, 0.6774], ["O", 0.0704, 0.8932, 0.8355], ["O", 0.2405, 0.5158, 0.8536], ["O", 0.4816, 0.2237, 0.7637], ["O", 0.2989, 0.0898, 0.7059], ["O", 0.9722, 0.3145, 0.8518], ["Zr", 0.3078, 0.4332, 0.7753], ["O", 0.6396, 0.8314, 0.7624], ["Ti", 0.2251, 0.1977, 0.7206], ["O", 0.1825, 0.8385, 0.9594], ["O", 0.45, 0.9571, 0.7631], ["O", 0.5555, 0.3258, 0.7047], ["O", 0.0526, 0.824, 0.7079], ["O", 0.6697, 0.872, 0.6535], ["O", 0.3043, 0.3604, 0.702], ["Ti", 0.3562, 0.942, 0.8508], ["O", 0.8121, 0.303, 0.9043], ["Zr", 0.484, 0.1489, 0.6805], ["Ti", 0.9639, 0.8747, 0.7346], ["Ti", 0.3647, 0.0481, 0.778], ["O", 0.4756, 0.6512, 0.6912], ["O", 0.3285, 0.3749, 0.9087], ["O", 0.2632, 0.9887, 0.8773], ["Zr", 0.5983, 0.6852, 0.7274], ["O", 0.0182, 0.6658, 0.8051], ["O", 0.1327, 0.0587, 0.9124], ["O", 0.6388, 0.5308, 0.9067], ["Zr", 0.8697, 0.0538, 0.929], ["O", 0.1423, 0.5022, 0.6933], ["O", 0.0676, 0.605, 0.7447], ["Ti", 0.5259, 0.848, 0.9427], ["O", 0.5164, 0.5074, 0.7556], ["O", 0.4571, 0.4658, 0.6497], ["O", 0.5112, 0.9411, 0.8646], ["O", 0.2272, 0.7527, 0.8477], ["Ti", 0.9506, 0.1835, 0.7683], ["O", 0.107, 0.2819, 0.7998], ["Ti", 0.1825, 0.6728, 0.9444], ["Ti", 0.9848, 0.3796, 0.8909], ["O", 0.9782, 0.0315, 0.9596], ["O", 0.3879, 0.0365, 0.8169], ["O", 0.847, 0.0742, 0.8071], ["O", 0.3319, 0.6633, 0.6486], ["O", 0.8553, 0.1809, 0.6514], ["O", 0.7908, 0.6027, 0.653], ["O", 0.6688, 0.3416, 0.9593], ["Ti", 0.3286, 0.4723, 0.6711], ["O", 0.7726, 0.137, 0.7563], ["O", 0.0545, 0.0618, 0.7039], ["O", 0.9775, 0.9779, 0.6525], ["O", 0.0992, 0.3597, 0.7489], ["O", 0.9576, 0.4234, 0.7927], ["O", 0.2733, 0.5876, 0.8007], ["Ti", 0.0172, 0.8326, 0.7995], ["O", 0.6895, 0.5728, 0.7126], ["O", 0.8374, 0.8185, 0.8061], ["O", 0.522, 0.5074, 0.9595], ["O", 0.0281, 0.5096, 0.6485], ["Ti", 0.0015, 0.1918, 0.831], ["O", 0.8278, 0.926, 0.8877], ["Zr", 0.6534, 0.1797, 0.932], ["O", 0.8163, 0.6536, 0.9606], ["Ti", 0.186, 0.6678, 0.6685], ["O", 0.1645, 0.3544, 0.6511], ["O", 0.3205, 0.7833, 0.6943], ["O", 0.2623, 0.2452, 0.7573], ["Ti", 0.1729, 0.5324, 0.7331], ["O", 0.4761, 0.1383, 0.915], ["Ti", 0.7215, 0.8789, 0.7991], ["Zr", 0.8482, 0.0131, 0.683], ["O", 0.919, 0.2004, 0.7023], ["O", 0.2947, 0.157, 0.9565], ["O", 0.6648, 0.8506, 0.9618], ["Ti", 0.1994, 0.2421, 0.9328], ["O", 0.6248, 0.3095, 0.6528], ["O", 0.0344, 0.5428, 0.9634], ["O", 0.0207, 0.2358, 0.912], ["O", 0.2771, 0.8088, 0.9125], ["Ti", 0.5854, 0.3903, 0.744], ["Ti", 0.3932, 0.5925, 0.8316], ["Ti", 0.4834, 0.5439, 0.9026], ["O", 0.3499, 0.5947, 0.7445], ["Ti", 0.1235, 0.6984, 0.8835], ["O", 0.9135, 0.7373, 0.7607], ["Ti", 0.9516, 0.3418, 0.677], ["Zr", 0.0366, 0.9482, 0.875], ["O", 0.8095, 0.8457, 0.7131], ["O", 0.7516, 0.4433, 0.7594], ["O", 0.1861, 0.3397, 0.9615], ["O", 0.6546, 0.9921, 0.9152], ["O", 0.5066, 0.7232, 0.9124], ["O", 0.5697, 0.0947, 0.7122]]}, "structure_after_r2scan": {"lattice_angstrom": [[9.567, 5.524, 0.0], [-9.567, 5.524, 0.0], [0.0, 0.0, 45.861]], "sites_fractional": [["Ga", 0.0003, 0.4982, 0.6097], ["Ga", 0.1652, 0.8284, 0.6098], ["Ga", 0.9946, 0.9948, 0.6108], ["Ga", 0.1633, 0.3316, 0.6116], ["Ga", 0.333, 0.6634, 0.6077], ["Ga", 0.3318, 0.161, 0.612], ["Ga", 0.4959, 0.4946, 0.6109], ["Ga", 0.6671, 0.8349, 0.6135], ["Ga", 0.4982, 0.9952, 0.6142], ["Ga", 0.6619, 0.3286, 0.6132], ["Ga", 0.8277, 0.6565, 0.6144], ["Ga", 0.8332, 0.1661, 0.6114], ["N", 0.1666, 0.6649, 0.5959], ["N", 0.3335, 0.9952, 0.5976], ["N", 0.1648, 0.1631, 0.5986], ["N", 0.3308, 0.4958, 0.5964], ["N", 0.5014, 0.833, 0.5979], ["N", 0.4971, 0.3282, 0.5977], ["N", 0.6651, 0.6657, 0.5996], ["N", 0.8313, 0.9984, 0.5976], ["N", 0.6634, 0.1626, 0.599], ["N", 0.8293, 0.4933, 0.5981], ["N", 0.9945, 0.8257, 0.5986], ["N", 0.9983, 0.3306, 0.5967], ["Ga", 0.1665, 0.6666, 0.5541], ["Ga", 0.3343, 0.9997, 0.5553], ["Ga", 0.1669, 0.1666, 0.5556], ["Ga", 0.3329, 0.4989, 0.5545], ["Ga", 0.5014, 0.8348, 0.5554], ["Ga", 0.4998, 0.3324, 0.5554], ["Ga", 0.667, 0.6672, 0.5562], ["Ga", 0.8327, 0.9999, 0.5552], ["Ga", 0.6659, 0.1662, 0.5561], ["Ga", 0.8322, 0.499, 0.5556], ["Ga", 0.9985, 0.8316, 0.5556], ["Ga", 0.9999, 0.3328, 0.5548], ["N", 0.0, 0.5, 0.5412], ["N", 0.1667, 0.8333, 0.5412], ["N", 0.0, 0.0, 0.5412], ["N", 0.1667, 0.3333, 0.5412], ["N", 0.3333, 0.6667, 0.5412], ["N", 0.3333, 0.1667, 0.5412], ["N", 0.5, 0.5, 0.5412], ["N", 0.6667, 0.8333, 0.5412], ["N", 0.5, 0.0, 0.5412], ["N", 0.6667, 0.3333, 0.5412], ["N", 0.8333, 0.6667, 0.5412], ["N", 0.8333, 0.1667, 0.5412], ["Ga", 0.0, 0.5, 0.4985], ["Ga", 0.1667, 0.8333, 0.4985], ["Ga", 0.0, 0.0, 0.4985], ["Ga", 0.1667, 0.3333, 0.4985], ["Ga", 0.3333, 0.6667, 0.4985], ["Ga", 0.3333, 0.1667, 0.4985], ["Ga", 0.5, 0.5, 0.4985], ["Ga", 0.6667, 0.8333, 0.4985], ["Ga", 0.5, 0.0, 0.4985], ["Ga", 0.6667, 0.3333, 0.4985], ["Ga", 0.8333, 0.6667, 0.4985], ["Ga", 0.8333, 0.1667, 0.4985], ["N", 0.1667, 0.6667, 0.4846], ["N", 0.3333, 1.0, 0.4846], ["N", 0.1667, 0.1667, 0.4846], ["N", 0.3333, 0.5, 0.4846], ["N", 0.5, 0.8333, 0.4846], ["N", 0.5, 0.3333, 0.4846], ["N", 0.6667, 0.6667, 0.4846], ["N", 0.8333, 1.0, 0.4846], ["N", 0.6667, 0.1667, 0.4846], ["N", 0.8333, 0.5, 0.4846], ["N", 0.0, 0.8333, 0.4846], ["N", 1.0, 0.3333, 0.4846], ["Ga", 0.1667, 0.6667, 0.4419], ["Ga", 0.3333, 1.0, 0.4419], ["Ga", 0.1667, 0.1667, 0.4419], ["Ga", 0.3333, 0.5, 0.4419], ["Ga", 0.5, 0.8333, 0.4419], ["Ga", 0.5, 0.3333, 0.4419], ["Ga", 0.6667, 0.6667, 0.4419], ["Ga", 0.8333, 1.0, 0.4419], ["Ga", 0.6667, 0.1667, 0.4419], ["Ga", 0.8333, 0.5, 0.4419], ["Ga", 0.0, 0.8333, 0.4419], ["Ga", 1.0, 0.3333, 0.4419], ["N", 0.0, 0.5, 0.4279], ["N", 0.1667, 0.8333, 0.4279], ["N", 0.0, 0.0, 0.4279], ["N", 0.1667, 0.3333, 0.4279], ["N", 0.3333, 0.6667, 0.4279], ["N", 0.3333, 0.1667, 0.4279], ["N", 0.5, 0.5, 0.4279], ["N", 0.6667, 0.8333, 0.4279], ["N", 0.5, 0.0, 0.4279], ["N", 0.6667, 0.3333, 0.4279], ["N", 0.8333, 0.6667, 0.4279], ["N", 0.8333, 0.1667, 0.4279], ["Ga", 0.0, 0.5, 0.3853], ["Ga", 0.1667, 0.8333, 0.3853], ["Ga", 0.0, 0.0, 0.3853], ["Ga", 0.1667, 0.3333, 0.3853], ["Ga", 0.3333, 0.6667, 0.3853], ["Ga", 0.3333, 0.1667, 0.3853], ["Ga", 0.5, 0.5, 0.3853], ["Ga", 0.6667, 0.8333, 0.3853], ["Ga", 0.5, 0.0, 0.3853], ["Ga", 0.6667, 0.3333, 0.3853], ["Ga", 0.8333, 0.6667, 0.3853], ["Ga", 0.8333, 0.1667, 0.3853], ["N", 0.1667, 0.6667, 0.3713], ["N", 0.3333, 1.0, 0.3713], ["N", 0.1667, 0.1667, 0.3713], ["N", 0.3333, 0.5, 0.3713], ["N", 0.5, 0.8333, 0.3713], ["N", 0.5, 0.3333, 0.3713], ["N", 0.6667, 0.6667, 0.3713], ["N", 0.8333, 1.0, 0.3713], ["N", 0.6667, 0.1667, 0.3713], ["N", 0.8333, 0.5, 0.3713], ["N", 0.0, 0.8333, 0.3713], ["N", 1.0, 0.3333, 0.3713], ["H", 0.3333, 1.0, 0.3491], ["H", 0.1667, 0.1667, 0.3491], ["H", 0.3333, 0.5, 0.3491], ["H", 0.5, 0.8333, 0.3491], ["H", 0.6667, 0.6667, 0.3491], ["H", 0.6667, 0.1667, 0.3491], ["H", 0.8333, 0.5, 0.3491], ["H", 0.0, 0.8333, 0.3491], ["H", 1.0, 0.3333, 0.3491], ["Ga", 0.0026, 0.5041, 0.0015], ["Ga", 0.1689, 0.8374, 0.9997], ["Ga", 0.0001, 0.0057, 0.9988], ["Ga", 0.1683, 0.3353, 0.0005], ["Ga", 0.3365, 0.6706, 0.0027], ["Ga", 0.3304, 0.169, 0.9972], ["Ga", 0.5017, 0.5033, 0.9998], ["Ga", 0.6696, 0.8366, 0.0027], ["Ga", 0.5006, 0.0021, 0.0003], ["Ga", 0.6682, 0.3348, 0.0008], ["Ga", 0.8361, 0.6702, 0.0006], ["Ga", 0.8338, 0.1682, 0.9988], ["N", 0.1703, 0.6726, 0.0153], ["N", 0.3354, 0.0055, 0.0131], ["N", 0.1673, 0.1679, 0.014], ["N", 0.3363, 0.5032, 0.0141], ["N", 0.5024, 0.8379, 0.0152], ["N", 0.4989, 0.3335, 0.013], ["N", 0.6683, 0.669, 0.0146], ["N", 0.8352, 0.0045, 0.0145], ["N", 0.6678, 0.1687, 0.0137], ["N", 0.8341, 0.5016, 0.0145], ["N", 0.0023, 0.8388, 0.0129], ["N", 0.0003, 0.3343, 0.0135], ["Ga", 0.1671, 0.6679, 0.0572], ["Ga", 0.3336, 0.0013, 0.0559], ["Ga", 0.167, 0.1663, 0.0562], ["Ga", 0.3339, 0.5001, 0.0567], ["Ga", 0.5003, 0.8344, 0.0573], ["Ga", 0.499, 0.3325, 0.0559], ["Ga", 0.6667, 0.6665, 0.0569], ["Ga", 0.8344, 0.0014, 0.0567], ["Ga", 0.6671, 0.1668, 0.0564], ["Ga", 0.8333, 0.5001, 0.0568], ["Ga", 0.0005, 0.8346, 0.056], ["Ga", 0.9999, 0.3329, 0.0563], ["N", 0.0, 0.5, 0.0706], ["N", 0.1667, 0.8333, 0.0706], ["N", 0.0, 0.0, 0.0706], ["N", 0.1667, 0.3333, 0.0706], ["N", 0.3333, 0.6667, 0.0706], ["N", 0.3333, 0.1667, 0.0706], ["N", 0.5, 0.5, 0.0706], ["N", 0.6667, 0.8333, 0.0706], ["N", 0.5, 0.0, 0.0706], ["N", 0.6667, 0.3333, 0.0706], ["N", 0.8333, 0.6667, 0.0706], ["N", 0.8333, 0.1667, 0.0706], ["Ga", 0.0, 0.5, 0.1133], ["Ga", 0.1667, 0.8333, 0.1133], ["Ga", 0.0, 0.0, 0.1133], ["Ga", 0.1667, 0.3333, 0.1133], ["Ga", 0.3333, 0.6667, 0.1133], ["Ga", 0.3333, 0.1667, 0.1133], ["Ga", 0.5, 0.5, 0.1133], ["Ga", 0.6667, 0.8333, 0.1133], ["Ga", 0.5, 0.0, 0.1133], ["Ga", 0.6667, 0.3333, 0.1133], ["Ga", 0.8333, 0.6667, 0.1133], ["Ga", 0.8333, 0.1667, 0.1133], ["N", 0.1667, 0.6667, 0.1272], ["N", 0.3333, 1.0, 0.1272], ["N", 0.1667, 0.1667, 0.1272], ["N", 0.3333, 0.5, 0.1272], ["N", 0.5, 0.8333, 0.1272], ["N", 0.5, 0.3333, 0.1272], ["N", 0.6667, 0.6667, 0.1272], ["N", 0.8333, 1.0, 0.1272], ["N", 0.6667, 0.1667, 0.1272], ["N", 0.8333, 0.5, 0.1272], ["N", 0.0, 0.8333, 0.1272], ["N", 1.0, 0.3333, 0.1272], ["Ga", 0.1667, 0.6667, 0.1699], ["Ga", 0.3333, 1.0, 0.1699], ["Ga", 0.1667, 0.1667, 0.1699], ["Ga", 0.3333, 0.5, 0.1699], ["Ga", 0.5, 0.8333, 0.1699], ["Ga", 0.5, 0.3333, 0.1699], ["Ga", 0.6667, 0.6667, 0.1699], ["Ga", 0.8333, 1.0, 0.1699], ["Ga", 0.6667, 0.1667, 0.1699], ["Ga", 0.8333, 0.5, 0.1699], ["Ga", 0.0, 0.8333, 0.1699], ["Ga", 1.0, 0.3333, 0.1699], ["N", 0.0, 0.5, 0.1839], ["N", 0.1667, 0.8333, 0.1839], ["N", 0.0, 0.0, 0.1839], ["N", 0.1667, 0.3333, 0.1839], ["N", 0.3333, 0.6667, 0.1839], ["N", 0.3333, 0.1667, 0.1839], ["N", 0.5, 0.5, 0.1839], ["N", 0.6667, 0.8333, 0.1839], ["N", 0.5, 0.0, 0.1839], ["N", 0.6667, 0.3333, 0.1839], ["N", 0.8333, 0.6667, 0.1839], ["N", 0.8333, 0.1667, 0.1839], ["Ga", 0.0, 0.5, 0.2265], ["Ga", 0.1667, 0.8333, 0.2265], ["Ga", 0.0, 0.0, 0.2265], ["Ga", 0.1667, 0.3333, 0.2265], ["Ga", 0.3333, 0.6667, 0.2265], ["Ga", 0.3333, 0.1667, 0.2265], ["Ga", 0.5, 0.5, 0.2265], ["Ga", 0.6667, 0.8333, 0.2265], ["Ga", 0.5, 0.0, 0.2265], ["Ga", 0.6667, 0.3333, 0.2265], ["Ga", 0.8333, 0.6667, 0.2265], ["Ga", 0.8333, 0.1667, 0.2265], ["N", 0.1667, 0.6667, 0.2405], ["N", 0.3333, 1.0, 0.2405], ["N", 0.1667, 0.1667, 0.2405], ["N", 0.3333, 0.5, 0.2405], ["N", 0.5, 0.8333, 0.2405], ["N", 0.5, 0.3333, 0.2405], ["N", 0.6667, 0.6667, 0.2405], ["N", 0.8333, 1.0, 0.2405], ["N", 0.6667, 0.1667, 0.2405], ["N", 0.8333, 0.5, 0.2405], ["N", 0.0, 0.8333, 0.2405], ["N", 1.0, 0.3333, 0.2405], ["H", 0.3333, 1.0, 0.2627], ["H", 0.1667, 0.1667, 0.2627], ["H", 0.3333, 0.5, 0.2627], ["H", 0.5, 0.8333, 0.2627], ["H", 0.6667, 0.6667, 0.2627], ["H", 0.6667, 0.1667, 0.2627], ["H", 0.8333, 0.5, 0.2627], ["H", 0.0, 0.8333, 0.2627], ["H", 1.0, 0.3333, 0.2627], ["O", 0.3519, 0.6965, 0.9618], ["Zr", 0.1416, 0.9695, 0.6746], ["Zr", 0.1153, 0.5349, 0.8256], ["O", 0.6304, 0.9045, 0.7077], ["Ti", 0.7314, 0.4763, 0.6819], ["O", 0.496, 0.9854, 0.6553], ["O", 0.0304, 0.766, 0.8972], ["O", 0.8137, 0.16, 0.9586], ["O", 0.2045, 0.9635, 0.7815], ["O", 0.436, 0.4705, 0.8133], ["O", 0.3192, 0.116, 0.6513], ["Ti", 0.6238, 0.0153, 0.7407], ["O", 0.0139, 0.5397, 0.8644], ["O", 0.6102, 0.8089, 0.8289], ["Zr", 0.6334, 0.8451, 0.8756], ["Ti", 0.6795, 0.5064, 0.945], ["Ti", 0.9574, 0.5536, 0.7709], ["O", 0.8553, 0.4122, 0.6905], ["O", 0.5383, 0.6255, 0.8666], ["Zr", 0.292, 0.9989, 0.9251], ["O", 0.0195, 0.0676, 0.7537], ["O", 0.5077, 0.9976, 0.9593], ["O", 0.159, 0.8097, 0.6507], ["O", 0.0887, 0.1153, 0.8529], ["O", 0.1271, 0.5555, 0.9099], ["Ti", 0.5022, 0.8267, 0.6775], ["O", 0.0649, 0.8673, 0.8381], ["O", 0.2608, 0.5176, 0.8534], ["O", 0.5157, 0.2325, 0.7669], ["O", 0.3003, 0.0945, 0.7064], ["O", 0.9925, 0.3163, 0.8513], ["Zr", 0.3344, 0.4395, 0.7756], ["O", 0.66, 0.8337, 0.7625], ["Ti", 0.2203, 0.1941, 0.7233], ["O", 0.1869, 0.8364, 0.9594], ["O", 0.4789, 0.9624, 0.7661], ["O", 0.5687, 0.3275, 0.706], ["O", 0.0592, 0.8234, 0.7056], ["O", 0.6721, 0.8723, 0.6534], ["O", 0.3016, 0.3535, 0.7024], ["Ti", 0.3762, 0.9429, 0.8521], ["O", 0.8258, 0.3041, 0.9037], ["Zr", 0.4889, 0.1528, 0.6813], ["Ti", 0.9729, 0.8761, 0.7318], ["Ti", 0.4001, 0.0588, 0.7816], ["O", 0.4799, 0.6503, 0.6909], ["O", 0.3392, 0.3751, 0.9083], ["O", 0.2678, 0.9736, 0.878], ["Zr", 0.6054, 0.6845, 0.7273], ["O", 0.0422, 0.6668, 0.8042], ["O", 0.1491, 0.0614, 0.9122], ["O", 0.6486, 0.53, 0.9072], ["Zr", 0.8798, 0.0581, 0.9291], ["O", 0.1572, 0.504, 0.6928], ["O", 0.0958, 0.6114, 0.744], ["Ti", 0.5265, 0.8464, 0.942], ["O", 0.5411, 0.5141, 0.7567], ["O", 0.4549, 0.4634, 0.6498], ["O", 0.5262, 0.9393, 0.8666], ["O", 0.2496, 0.7548, 0.8472], ["Ti", 0.9773, 0.1938, 0.7671], ["O", 0.1338, 0.2899, 0.7996], ["Ti", 0.186, 0.671, 0.9443], ["Ti", 0.999, 0.3845, 0.8898], ["O", 0.9847, 0.03, 0.9594], ["O", 0.4284, 0.0541, 0.8204], ["O", 0.874, 0.0831, 0.8049], ["O", 0.3367, 0.6687, 0.6487], ["O", 0.8589, 0.1806, 0.6513], ["O", 0.7991, 0.6041, 0.653], ["O", 0.6741, 0.3386, 0.9592], ["Ti", 0.3279, 0.4688, 0.672], ["O", 0.7992, 0.1383, 0.7546], ["O", 0.0545, 0.056, 0.7015], ["O", 0.98, 0.9768, 0.6512], ["O", 0.1269, 0.3653, 0.7482], ["O", 0.9822, 0.4255, 0.7915], ["O", 0.2972, 0.5947, 0.8007], ["Ti", 0.04, 0.8347, 0.7996], ["O", 0.7007, 0.5765, 0.7117], ["O", 0.8604, 0.8303, 0.8039], ["O", 0.5292, 0.5052, 0.9599], ["O", 0.0364, 0.5145, 0.6488], ["Ti", 0.0242, 0.1953, 0.83], ["O", 0.8425, 0.9268, 0.889], ["Zr", 0.6636, 0.1809, 0.931], ["O", 0.8236, 0.6519, 0.9609], ["Ti", 0.1916, 0.6727, 0.669], ["O", 0.1629, 0.3527, 0.6513], ["O", 0.3261, 0.7824, 0.6953], ["O", 0.3003, 0.2574, 0.7574], ["Ti", 0.1996, 0.5394, 0.7321], ["O", 0.4866, 0.1388, 0.914], ["Ti", 0.7405, 0.8853, 0.7987], ["Zr", 0.8561, 0.0149, 0.6823], ["O", 0.9342, 0.2036, 0.7016], ["O", 0.3033, 0.155, 0.9567], ["O", 0.6602, 0.8466, 0.9624], ["Ti", 0.209, 0.242, 0.9322], ["O", 0.6293, 0.311, 0.6533], ["O", 0.0381, 0.5377, 0.963], ["O", 0.0339, 0.2369, 0.912], ["O", 0.2956, 0.8099, 0.9136], ["Ti", 0.6049, 0.3939, 0.7449], ["Ti", 0.4152, 0.5996, 0.8315], ["Ti", 0.494, 0.5432, 0.9023], ["O", 0.3766, 0.6012, 0.7446], ["Ti", 0.1423, 0.7075, 0.8834], ["O", 0.9485, 0.7536, 0.7604], ["Ti", 0.963, 0.3425, 0.6762], ["Zr", 0.0448, 0.942, 0.8758], ["O", 0.8148, 0.8461, 0.7127], ["O", 0.7788, 0.4564, 0.7576], ["O", 0.1955, 0.338, 0.9615], ["O", 0.6652, 0.9925, 0.9156], ["O", 0.5183, 0.7215, 0.9125], ["O", 0.5763, 0.0974, 0.7133]]}, "definitions": "The barrier for holes is the channel's valence edge less the insulator's, and that for electrons is the insulator's conduction edge less the channel's. By our own rule, the glass's valence edge passes over one filled level for every 20 anions, which in oxides usually puts it 0.2 to 0.7 eV under the highest, and with nitrogen can put it further. Its conduction edge passes over up to as many empty levels that are spread over fewer than ten atoms.", "run_times": ["r²SCAN and HSE06 on the channel's crystal (4 atoms): 11 s on 16 vCPUs (Intel Xeon).", "melt, quench and vibrations of the glass with PET-MAD, 6 runs (102 atoms): 931 to 2,815 s each on 4 vCPUs (AMD EPYC, Intel Xeon).", "r²SCAN relaxation of the glass in the DFT code, 6 runs (102 atoms): 165 to 732 s each on 16 vCPUs (AMD EPYC, Intel Xeon).", "levels of the glass in the DFT code, once with HSE06 and twice with dielectric-dependent PBE0, 6 runs (102 atoms): 257 to 531 s each on 16 vCPUs (AMD EPYC, Intel Xeon).", "melt and quench of the insulator on the channel with PET-MAD, 10 runs (285 atoms): 976 to 1,726 s each on 16 vCPUs (AMD EPYC, Intel Xeon).", "r²SCAN relaxation of the stack in the DFT code, 10 runs (375 atoms): 345 to 921 s each on 16 vCPUs (AMD EPYC, Intel Xeon)."]}